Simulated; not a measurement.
{"formula": "TbPt2Sn", "space_group": "P6_3/mmc", "property": "Bader charges", "method": {"name": "r²SCAN, with Bader's analysis of the density", "program": "our DFT code", "known_error": "In our tests on ten compounds of lanthanides with 4f in the core, our DFT code's charge on the lanthanide was 0.03 to 0.08 e higher than VASP's, and no other element's differed by more."}, "notes": ["A Bader charge is not an oxidation state: in a salt it's usually smaller, and in an alloy it also counts how the atoms share the space.", "Our own script averages the atoms' charges, and gives any maximum of the density on a bond between two like atoms of a non-metal or metalloid to those atoms.", "Electrons between the atoms, as in an electride, count as an atom's unless the density has a maximum there.", "The values leave out spin–orbit coupling.", "The remaining notes are on the crystal's structure and ground state.", "Tb is calculated as trivalent, with its 4f electrons held in the core, so their moment and levels are left out. Its PAW file is pslibrary's, regenerated with an added f projector that was set by agreement with VASP.", "The ground state's values with spin–orbit coupling are our DFT code's without it, plus the changes that VASP finds in r²SCAN, since our DFT code can't add it with our PAW files that hold 4f electrons in the core."], "caution": "The crystal's structure or ground state is in some doubt; see the notes after the results.", "structure": {"cell": {"a": 4.529, "c": 9.1}, "sites": [["Tb", "2c", "1/3", "2/3", 0.25], ["Pt", "4f", "1/3", "2/3", 0.5885], ["Sn", "2a", 0, 0, 0]], "relaxed_in": "r²SCAN", "starting_structure": "a calculated one from the Materials Project"}, "values": {"mean_charges_e": {"Tb": 1.73, "Pt": -1.18, "Sn": 0.63}, "mean_basin_volumes_Å3": {"Tb": 15.8, "Pt": 23.0, "Sn": 19.1}}, "ground_state": {"method": "r²SCAN", "program": "our DFT code", "energy_above_hull_meV_per_atom": 0, "magnetic_order_without_4f_moments": "none"}, "notes_on_the_results": {"notes": ["The remaining notes are on the crystal's structure and ground state.", "Learned potentials relaxed some other structures of this formula and put them higher, and DFT didn't calculate them, so one may still be lower."]}, "run_times": {"this_property": ["Our DFT code, r²SCAN single point with Bader charges (8 atoms, 726 k-points): 17 s on 4 vCPUs (AMD EPYC)."]}}